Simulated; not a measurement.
{"formula": "Ba2ZrS4", "space_group": "I4/mmm", "property": "the gap and the moments in a hybrid functional", "method": {"name": "a hybrid functional, starting from the crystal as relaxed in r²SCAN+rVV10", "program": "dft", "settings": {"hybrid": "B3LYP"}, "run_in": "B3LYP", "as_run": ["The DFT code calculated the crystal as relaxed in r²SCAN+rVV10, with no atom moved, in B3LYP, which has 20% exact exchange at every range, with parameters fitted to molecules."], "in_general": "Bands and any moments are made self-consistent in the hybrid from the ground state's magnetic order, with atoms held and without spin–orbit coupling. The less a crystal screens, the more exact exchange it needs. In our tests against 125 nonmagnetic solids' measured gaps, HSE06 was mostly nearer where PBE0 gave under 5 eV, which averaged 0.5 too wide. PBE0 was nearer above. Beyond 6.5 eV both fell short. The DFT code gives the levels and the moments, and our own scripts find the band edges among them."}, "notes": ["The DFT code calculated the crystal as relaxed in r²SCAN+rVV10, with no atom moved, in B3LYP, which has 20% exact exchange at every range, with parameters fitted to molecules."], "values": {"band_gap_by_B3LYP_in_eV": 1.81}, "structure": {"cell": {"a": 4.959, "c": 15.761}, "sites": [["Ba", "4e", 0, 0, 0.3582], ["Zr", "2a", 0, 0, 0], ["S", "4c", 0, 0.5, 0], ["S", "4e", 0, 0, 0.1636]], "relaxed_in": "r²SCAN+rVV10", "starting_structure": "a calculated one from the Materials Project"}, "notes_on_the_results": {"notes": ["Band gap (B3LYP): 1.81 eV, indirect, from the zone-boundary point k = (0.5, 0.5, 0) to Γ. The least direct gap is 1.96 eV, at Γ. r²SCAN+rVV10's own gap is 0.89 eV, and its least direct gap is 1.04 eV. Here k is in the reciprocal axes of the conventional cell."]}, "run_times": {"this_calculation": ["B3LYP single point (7 atoms, 72 k-points): 7 s on 16 vCPUs (AMD EPYC).", "B3LYP single point with band energies (7 atoms, 72 k-points, bands at 2 k-points): 18 s on 16 vCPUs (AMD EPYC).", "Together these used 6.7 vCPU-minutes."]}}